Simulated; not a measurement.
{"formula": "Cs2SnI6", "space_group": "Fm-3m", "property": "a U for most anions' p and metals' d shells, and the gap", "method": {"name": "ACBN0, starting from the crystal as relaxed in r²SCAN+rVV10", "program": "Octopus 16.4; Quantum ESPRESSO 7.5", "run_in": "PBEsol+U by ACBN0", "as_run": ["Octopus calculated a U, less its J, for each shell below, from its own orbitals and occupations by ACBN0, self-consistently in PBEsol, without spin or spin–orbit coupling and with no atom moved."], "by_quantity": ["band gap: PBEsol with ACBN0's U's"], "in_general": "ACBN0 gives most anions' p shells and most metals' filled or filling d shells a U, from their Hartree–Fock energy, self-consistently in PBEsol without spin–orbit coupling. Its orbitals aren't orthogonalised, which can change gaps by 1 eV. A magnet starts from its ground state's order, and its orbitals' states aren't searched. On 67 crystals, four magnetic, our tests missed measured gaps by 0.5 eV on average, and by up to 2.4. Octopus calculates the U's and the bands, and Quantum ESPRESSO checks the gap with the same U's. Our own scripts read the gaps from them."}, "notes": ["Octopus calculated a U, less its J, for each shell below, from its own orbitals and occupations by ACBN0, self-consistently in PBEsol, without spin or spin–orbit coupling and with no atom moved.", "Hubbard U: Sn 4d 17.17 and I 5p 4.49 eV. No other shell gets one. A state counts towards a U by its share on that shell, so the U is smaller, often by half, where the shell's band mixes with another.", "The band edges were sought on the k-mesh, and at the ground state's own edges and nearest valleys."], "structure": {"cell": {"a": 11.613}, "sites": [["Cs", "8c", 0.25, 0.25, 0.25], ["Sn", "4a", 0, 0, 0], ["I", "24e", 0.2474, 0, 0]], "relaxed_in": "r²SCAN+rVV10", "starting_structure": "a measured one from the Crystallography Open Database"}, "values": {"band_gap_by_ACBN0_in_eV": 0.53, "mean_U_of_the_most_electronegative_anion's_p_shell_by_ACBN0_in_eV": 4.5}, "notes_on_the_results": {"notes": ["Band gap: those U's give 0.53 eV (Quantum ESPRESSO, which checks it, gives 0.55 eV). It is direct. In plain PBEsol, on the same structure, there is no gap."]}, "run_times": {"this_calculation": ["Octopus, PBEsol ACBN0 self-consistent DFT+U ground state with a second run without U (9 atoms, 2×2×2 k-mesh, 48×48×48 real-space grid): 26 min on 16 vCPUs (AMD EPYC)."]}}